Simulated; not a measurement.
{"formula": "Cs2Ge3Cl8", "space_group": "C2/m", "property": "relaxed structure and formation energy", "method": {"name": "r²SCAN+rVV10", "program": "dft"}, "notes": ["A learned potential took the relaxation's first steps, and DFT finished it. No distortion of lower symmetry was looked for, except any that an order of spins or orbitals brings, so the crystal may be unstable against one.", "The hull is built from a list of measured and predicted phases of these elements, in the same method. Most of those were relaxed by a learned potential and then loosely by DFT, which in a few left the potential's cell as it was.", "A label such as Ge1 counts that element's sites, in the structure's order.", "The formation energy is relative to bcc Cs, diamond Ge and Cl₂ molecules.", "Our list of phases has no other structure of this formula, so none was compared.", "The gap of a halide in r²SCAN+rVV10 is typically 25 to 35% too narrow, by our tests."], "caution": "Some of these results are doubtful; see the notes after them.", "values": {"formation_energy_eV_per_atom": -1.347, "energy_above_hull_meV_per_atom": 105, "cohesive_energy_eV_per_atom": 3.21, "band_gap_eV": 3.04, "gap_is_direct": true, "least_direct_gap_eV": 3.04, "density_g_per_cm3": 3.14, "volume_Å3_per_atom": 31.26, "magnetic_order": "none", "dimensions_of_bonding": 3, "is_polar": false, "nearest_neighbours_Å": {"Ge–Cl": 2.49, "Cs–Cl": 3.35}, "neighbours": {"Cs": "6 Cl at 3.35 to 3.47 Å [distorted CsCl₆ trigonal prism]", "Ge1": "6 Cl (4 at 2.67 and 2 at 2.69 Å) [GeCl₆ octahedron, angles 86 to 94°]", "Ge2": "6 Cl (2 at 2.49, 2 at 2.63 and 2 at 3.06 Å)", "Cl1": "3 Ge (1 at 2.69 and 2 at 3.06 Å) and 1 Cs at 3.42 Å", "Cl2": "2 Ge at 2.49 Å (97° apart) and 1 Cs at 3.35 Å", "Cl3": "2 Ge at 2.63 and 2.67 Å (100° apart) and 2 Cs at 3.39 and 3.47 Å"}, "shortest_distances_of_other_pairs_Å": {"Ge–Ge": 3.55}, "lowest_mixture_of_other_formulas": [{"formula": "CsGeCl3", "space_group": "R3m", "share_of_atoms": 0.769, "formation_energy_eV_per_atom": -1.599, "structure_is_from": "the Materials Project"}, {"formula": "GeCl4", "space_group": "P2_1/c", "share_of_atoms": 0.192, "formation_energy_eV_per_atom": -1.155, "structure_is_from": "the Materials Project"}, {"formula": "Ge", "share_of_atoms": 0.038}], "energy_above_that_mixture_meV_per_atom": 105}, "structure": {"cell": {"a": 16.065, "b": 7.284, "c": 7.26, "beta": 106.94}, "sites": [["Cs", "4i", 0.262, 0, 0.8004], ["Ge", "2a", 0, 0, 0], ["Ge", "4h", 0, 0.2439, 0.5], ["Cl", "4i", 0.1199, 0, 0.3469], ["Cl", "4i", 0.4051, 0, 0.5446], ["Cl", "8j", 0.0892, 0.2499, 0.866]], "relaxed_in": "r²SCAN+rVV10", "before_relaxation": {"source": "a calculated one from the Alexandria database", "space_group": "C2/m", "cell": {"a": 16.514, "b": 8.081, "c": 7.109, "beta": 107.55}, "sites": [["Cs", "4i", 0.2655, 0, 0.8189], ["Ge", "2a", 0, 0, 0], ["Ge", "4h", 0, 0.2592, 0.5], ["Cl", "4i", 0.0985, 0, 0.3831], ["Cl", "4i", 0.4009, 0, 0.5355], ["Cl", "8j", 0.0925, 0.23, 0.8822]]}}, "notes_on_the_results": {"notes": ["The crystal's relaxation moved far from the starting structure.", "Through its 6 Cl, each Ge shares edges with 4 Ge. That count leaves out Cs.", "No moments survive from a start with parallel spins.", "The band gap is direct, at the zone-boundary point k = (0.5, 0.5, −0.5). The valence bands are as high at a point near k = (0.11, 0.46, −0.5), to within 0.01 eV. Here k is in the reciprocal axes of the conventional cell."], "on_the_method": {"known_error": "On compounds with a large volume per atom in our tests, it missed measured formation enthalpies by 0.06 eV per atom and volumes by 1.7% on average. Its competing phases and elements may have used any of our builds. Put on one zero, their energies agreed within 0.13 meV per atom in nine of ten, but about one magnetic run in fifty ended in another state."}}, "run_times": {"relaxation_and_ground_state": ["The learned potential PET-MAD, first guess at the structure, which DFT may not use (13 atoms): 12 s on 4 vCPUs (AMD EPYC).", "r²SCAN+rVV10 single point (13 atoms, 24 k-points, spin-polarised): 19 s on 4 vCPUs (Intel Xeon).", "r²SCAN+rVV10 single point (13 atoms, 96 k-points): 5 s on 16 vCPUs (AMD EPYC).", "r²SCAN+rVV10 relaxation, 2 runs (13 atoms): 13 s (30 k-points, 3 steps) and 14 s (24 k-points, 8 steps) on 16 vCPUs (Intel Xeon).", "r²SCAN+rVV10 single point with band energies, 2 runs (13 atoms, 30 k-points): 9 s (bands at 39 k-points) and 13 s (bands at 76 k-points) on 16 vCPUs (Intel Xeon).", "Together these used 16 vCPU-minutes."]}}